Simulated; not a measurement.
{"formula": "BiVO4", "space_group": "I4_1/amd", "property": "relaxed structure and ground state", "method": {"name": "vdW-DF2", "program": "VASP 6.6.1", "in_general": "The crystal is relaxed with density functional theory in VASP, a plane-wave PAW code, using vdW-DF2, a nonlocal van der Waals functional, with spin. DFT starts from a learned potential's guess (PET-MAD or PET-OMat) where that lies near the starting structure, and from the starting structure too where the guess goes far. A few collinear magnetic orders are tried wherever a moment survives, and the relaxation keeps the starting symmetry unless such an order lowers it. All this is at 0 K, for perfectly ordered crystals, without zero-point energy, spin–orbit coupling or a Hubbard U. VASP gives the energies, forces and stresses, and our own optimiser moves the atoms and the cell, with the stress corrected for the finite cutoff.", "caveats": ["Spin–orbit coupling, which is left out, may narrow this gap. In our tests on 266 insulators with bismuth, pooled over methods from PBE and r²SCAN to hybrids and G₀W₀, it took 0.45 eV off the gap in the median, and up to 1.7."]}, "structure": {"origin_choice": 2, "cell": {"a": 7.476, "c": 6.624}, "sites": [["Bi", "4a", 0, 0.75, 0.125], ["V", "4b", 0, 0.25, 0.375], ["O", "16h", 0, 0.0691, 0.2077]], "relaxed_in": "vdW-DF2", "starting_structure": "a measured one from the Crystallography Open Database", "before_relaxation": {"space_group": "I4_1/amd", "origin_choice": 2, "cell": {"a": 7.303, "c": 6.584}, "sites": [["Bi", "4a", 0, 0.75, 0.125], ["V", "4b", 0, 0.25, 0.375], ["O", "16h", 0, 0.072, 0.208]]}}, "values": {"volume_Å3_per_atom": 15.42, "density_g_per_cm3": 5.81, "formation_energy_eV_per_atom": -2.247, "band_gap_eV": 2.74, "least_direct_gap_eV": 2.74, "magnetic_order": "none"}, "measured": ["Measured at an unlisted temperature: a = 7.303 Å and c = 6.584 Å (Neues Jahrbuch für Mineralogie, Monatshefte, page 151, 1981; COD 9011741). The relaxed volume is 5.4% larger. In the measured cell, the relaxed fractional coordinates put every atom within 0.03 Å of its measured place."], "notes_on_the_results": {"notes": ["Relaxed BiVO₄: space group I4_1/amd, 12 atoms in the primitive cell, 15.42 Å³ per atom, 5.81 g/cm³", "Neighbours: Bi has 8 O (4 at 2.45 and 4 at 2.59 Å) [distorted BiO₈ triangular dodecahedron]. V has 4 O at 1.75 Å [VO₄ tetrahedron, angles 101 to 114°]. O has 1 V at 1.75 Å and 2 Bi at 2.45 and 2.59 Å. The shortest Bi–V distance is 3.31 Å.", "Formation energy: −2.247 eV per atom, from rhombohedral Bi (space group R-3m), bcc V (space group Im-3m) and O₂ molecules.", "Magnetism: no moments survive from a start with parallel spins.", "Band gap (vdW-DF2): 2.74 eV, direct, at a point near k = (0.02, 0, 0.65). Spin–orbit coupling, which is left out, may narrow this gap. In our tests on 266 insulators with bismuth, pooled over methods from PBE and r²SCAN to hybrids and G₀W₀, it took 0.45 eV off the gap in the median, and up to 1.7. Here k is in the reciprocal axes of the conventional cell."]}, "run_times": {"this_calculation": ["VASP, vdW-DF2 single point, 2 runs (12 atoms): 64 s (3×3×3 k-mesh, spin-polarised, light settings) and 88 s (5×5×5 k-mesh) on 16 vCPUs (AMD EPYC).", "The learned potential PET-OMat, finite-difference Hessian to precondition DFT's relaxation (12 atoms): 10 s on 4 vCPUs (AMD EPYC).", "VASP, vdW-DF2 relaxation (12 atoms, 3×3×3 k-mesh, 4 steps): 97 s on 16 vCPUs (AMD EPYC).", "VASP, vdW-DF2 single point with band energies (12 atoms, 45 k-points, bands at 247 k-points): 4.2 min on 16 vCPUs (AMD EPYC).", "Together these used 2.3 vCPU-hours."]}}